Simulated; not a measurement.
{"formula": "MnGaRuO6", "space_group": "P4_2nm", "property": "orbital make-up of the electronic states", "method": {"name": "r²SCAN+U (U = 1.7 eV on Mn), with Löwdin's projections of the states", "program": "our DFT code", "known_error": "In our tests on eleven compounds of Cr to Ni, VASP's U, which acts on other orbitals than our DFT code's, gave the d states 1 to 9 points more of the valence edge, in one made the lowest empty state another band's, and moved the d states' centre up by up to 0.4 eV and the anion's p down by up to 0.6 in the five where those were compared, while another choice of orbitals often changes a share by 10 to 60% of itself."}, "notes": ["Our DFT code projects the states on free atoms' orbitals, made orthogonal by Löwdin's method, and our own script averages over energy, so counts and shares are approximate.", "A shell's centre is the mean energy of the middle 80% of its filled states, over all its element's atoms, and its marks are the means around their 10% and 90% points. Its count includes its share of the bonds, so a formally empty shell has one too.", "What a shell has below the lowest energy that is counted, as in the 2s bands of N, O and F, is left out, so its count can be short.", "Energies are from the Fermi level, and states are counted down to −12 eV, or −17 for Ga 4s. A shell may have gaps between its marks, so its centre is a mean and needn't be a level. Weight in a distant band can pull a mark far out, and the centre too.", "The U lowers the filled states of the shell that it acts on and raises the empty ones, so these figures depend on its size.", "Densities of states are of both spins, and are converged to about 5%, except beside narrow peaks and in dips. Those at the Fermi level are averaged over about 0.1 eV, so beside a steep edge they take in its tail.", "The rest of the states lies in shells that aren't named, such as most elements' outer s, or in no orbital, as between the atoms. Most metals' empty p shells aren't projected on, so their neighbours' counts and shares take in part of that weight.", "The remaining notes are on the crystal's structure and ground state.", "r²SCAN+U can choose the wrong magnetic order, or give one to a crystal that really has none."], "caution": "The crystal's structure or ground state is in some doubt; see the notes after the results.", "values": {"filled_shells": {"Mn 3d": {"electrons_per_atom": 4.8, "centre_eV": -4.65, "lower_mark_eV": -6.7, "upper_mark_eV": -2.0}, "Ga 4s": {"electrons_per_atom": 0.5, "centre_eV": -6.8, "lower_mark_eV": -8.1, "upper_mark_eV": -3.4}, "Ga 4p": {"electrons_per_atom": 0.7, "centre_eV": -4.99, "lower_mark_eV": -7.1, "upper_mark_eV": -2.2}, "Ru 4d": {"electrons_per_atom": 5.5, "centre_eV": -4.45, "lower_mark_eV": -7.1, "upper_mark_eV": -0.9}, "O 2p": {"electrons_per_atom": 4.9, "centre_eV": -3.61, "lower_mark_eV": -6.7, "upper_mark_eV": -1.2}}, "states_at_the_fermi_level_per_eV_per_atom": 0.079, "mean_states_per_eV_per_atom_in_ranges_from_the_fermi_level": {"−1.5 to 0 eV": 0.45, "−0.3 to 0 eV": 0.16, "0 to 0.3 eV": 0.1, "0 to 1.5 eV": 0.2}, "shares_at_the_fermi_level_percent": {"O 2p": 56, "Ru 4d": 35, "Mn 3d": 7, "the rest": 2}, "states_at_the_fermi_level_per_eV_per_atom_of_its_element": {"Mn 3d": 0.05, "Ga 4s": 0.002, "Ga 4p": 0.001, "Ru 4d": 0.25, "O 2p": 0.066}}, "structure": {"cell": {"a": 4.499, "c": 8.863}, "sites": [["Mn", "2a", 0, 0, 0], ["Ga", "2a", 0, 0, 0.3307], ["Ru", "2a", 0, 0, 0.664], ["O", "4c", 0.1902, 0.1902, 0.8351], ["O", "4c", 0.1928, 0.1928, 0.1614], ["O", "4c", 0.2003, 0.2003, 0.5001]], "relaxed_in": "r²SCAN+U (U = 1.7 eV on Mn)", "starting_structure": "a calculated one from the Alexandria database"}, "ground_state": {"method": "r²SCAN+U", "program": "our DFT code", "energy_above_hull_meV_per_atom": 9, "magnetic_order": "ferrimagnetic"}, "notes_on_the_results": {"notes": ["Within 1.5 eV of the Fermi level the density of states, per eV and atom and averaged over about 0.1 eV, is highest (0.85) at −1.35 eV. Within 1.5 eV of the Fermi level it is lowest (0.071) at +0.05 eV.", "The remaining notes are on the crystal's structure and ground state.", "The electrons with a U may settle in several states, and this is the lowest that a search found in this cell.", "The crystal comes out as a metal with its U, which suits insulators: a U favours moments, and an order of charges or orbitals that would open a gap can be missed.", "The ground state leaves out spin–orbit coupling, which is strong on Ru, and can change or remove the moments, and with them the order and any gap."]}, "run_times": {"this_property": ["Our DFT code, r²SCAN+U single point with density of states (18 atoms, 256 k-points, 1,800-point k-mesh for the density of states, spin-polarised): 1.7 min on 16 vCPUs (AMD EPYC)."]}}